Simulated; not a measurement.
{"series": "Ions by the loss of F from HfCpFₙ, in the gas", "what_changes": "the number of F ligands, n", "about": "These values are gathered from the members' own records, and the series may have further members that aren't given here. A pair of members is compared in the methods that have both. The methods disagree on it if two put it in opposite orders, each by more than any stated margin, and it's otherwise too close to tell if one is within that margin. Signs are counted likewise. A percentage is null where the mean size is within the margin. Agreement between methods doesn't show that they're right.", "quantities": [{"quantity": "the threshold at 0 K of dissociative attachment, with the electron on what is lost, in eV", "methods_and_checks": ["A threshold is the least energy that an electron has to bring for the parts at rest, with no barrier or resonance calculated, and a negative one means that the step gives out energy. Single points in PySCF, in a triple-zeta basis with diffuse functions (quadruple zeta for CCSD(T)), on ωB97X-D3(BJ) structures, with a shared spin–orbit shift and, unless the value is vertical, zero-point energy. A member may never have been made. Each ion has the lowest form that any start reached. Other isomers weren't searched for, and may lie lower. Thresholds of attachment aren't checked against measurements."], "members": [{"member": "e⁻ + HfCpF → HfCp + F⁻", "note": "In ωB97M-V, HfCpF is a mixture of spins (⟨S²⟩ is 0.41, against 0.00 for a pure singlet), and no energy is corrected for that. In the reference determinant of CCSD(T), HfCp is a mixture of spins (⟨S²⟩ is 0.97, against 0.75 for a pure doublet), which makes CCSD(T) and B2GP-PLYP-D3(BJ) less sure.", "ωB97M-V": 3.6, "PBE0-D3(BJ)": 3.6, "r²SCAN-D4": 3.74, "B2GP-PLYP-D3(BJ)": 3.6, "CCSD(T)": 3.45}, {"member": "e⁻ + HfCpF2 → HfCpF + F⁻", "note": "In ωB97M-V, HfCpF is a mixture of spins (⟨S²⟩ is 0.41, against 0.00 for a pure singlet), and no energy is corrected for that.", "ωB97M-V": 3.35, "PBE0-D3(BJ)": 3.46, "r²SCAN-D4": 3.62, "B2GP-PLYP-D3(BJ)": 3.44, "CCSD(T)": 3.43}, {"member": "e⁻ + HfCpF3 → HfCpF2 + F⁻", "ωB97M-V": 3.42, "PBE0-D3(BJ)": 3.35, "r²SCAN-D4": 3.44, "B2GP-PLYP-D3(BJ)": 3.39}], "agreement": {"margin": 0.05, "all methods": {"on_each_member's_sign": {"agree": 3, "disagree": 0}, "on_each_pair's_order": {"agree": 1, "disagree": 1, "too_close_to_tell": 1}}, "PBE0-D3(BJ) against ωB97M-V": {"on_each_member's_sign": {"agree": 3, "disagree": 0}, "on_each_pair's_order": {"agree": 2, "disagree": 1}, "mean_difference": 0.0133, "mean_absolute_difference_as_percent_of_the_mean_size": 1.7, "mean_absolute_difference_in_changes_between_members_as_percent_of_their_mean_size": 72.0}, "r²SCAN-D4 against ωB97M-V": {"on_each_member's_sign": {"agree": 3, "disagree": 0}, "on_each_pair's_order": {"agree": 2, "disagree": 1}, "mean_difference": 0.143, "mean_absolute_difference_as_percent_of_the_mean_size": 4.1, "mean_absolute_difference_in_changes_between_members_as_percent_of_their_mean_size": 100.0}, "B2GP-PLYP-D3(BJ) against ωB97M-V": {"on_each_member's_sign": {"agree": 3, "disagree": 0}, "on_each_pair's_order": {"agree": 2, "disagree": 0, "too_close_to_tell": 1}, "mean_difference": 0.02, "mean_absolute_difference_as_percent_of_the_mean_size": 1.2, "mean_absolute_difference_in_changes_between_members_as_percent_of_their_mean_size": 48.0}, "CCSD(T) against ωB97M-V": {"on_each_member's_sign": {"agree": 2, "disagree": 0}, "on_each_pair's_order": {"agree": 0, "disagree": 0, "too_close_to_tell": 1}, "mean_difference": -0.035, "mean_absolute_difference_as_percent_of_the_mean_size": 3.3, "mean_absolute_difference_in_changes_between_members_as_percent_of_their_mean_size": 92.0}}}, {"quantity": "the threshold at 0 K of dissociative ionisation, in eV", "methods_and_checks": ["A threshold is the least energy that an electron has to bring for the parts at rest, with no barrier or resonance calculated, and a negative one means that the step gives out energy. Single points in PySCF, in a triple-zeta basis with diffuse functions (quadruple zeta for CCSD(T)), on ωB97X-D3(BJ) structures, with a shared spin–orbit shift and, unless the value is vertical, zero-point energy. A member may never have been made. Each ion has the lowest form that any start reached. Other isomers weren't searched for, and may lie lower. The check that follows covers only the members that are marked as within it. On 16 measured thresholds of dissociative ionisation (of halomethanes, three hydrides and three carbonyls), ωB97M-V is off by a mean of 0.25 eV (2.1%), which passes the limit of 3% that was set beforehand, as do its trends."], "members": [{"member": "e⁻ + HfCpF → HfCp⁺ + F + 2 e⁻", "note": "The methods disagree on the spin of HfCp⁺: the triplet is lower in PBE0-D3(BJ) and r²SCAN-D4, by up to 0.08 eV. The relaxed HfCp⁺ is taken as the singlet in every method. In ωB97M-V, HfCpF is a mixture of spins (⟨S²⟩ is 0.41, against 0.00 for a pure singlet), and no energy is corrected for that. Its own record has more doubts.", "ωB97M-V": 12.9, "PBE0-D3(BJ)": 12.73, "r²SCAN-D4": 12.92, "B2GP-PLYP-D3(BJ)": 12.89, "CCSD(T)": 12.96}, {"member": "e⁻ + HfCpF2 → HfCpF⁺ + F + 2 e⁻", "ωB97M-V": 13.22, "PBE0-D3(BJ)": 13.08, "r²SCAN-D4": 13.31, "B2GP-PLYP-D3(BJ)": 13.23, "CCSD(T)": 13.3}, {"member": "e⁻ + HfCpF3 → HfCpF2⁺ + F + 2 e⁻", "ωB97M-V": 13.44, "PBE0-D3(BJ)": 13.31, "r²SCAN-D4": 13.54, "B2GP-PLYP-D3(BJ)": 13.47}], "agreement": {"margin": 0.05, "all methods": {"on_each_member's_sign": {"agree": 3, "disagree": 0}, "on_each_pair's_order": {"agree": 3, "disagree": 0}}, "PBE0-D3(BJ) against ωB97M-V": {"on_each_member's_sign": {"agree": 3, "disagree": 0}, "on_each_pair's_order": {"agree": 3, "disagree": 0}, "mean_difference": -0.147, "mean_absolute_difference_as_percent_of_the_mean_size": 1.1, "mean_absolute_difference_in_changes_between_members_as_percent_of_their_mean_size": 7.4}, "r²SCAN-D4 against ωB97M-V": {"on_each_member's_sign": {"agree": 3, "disagree": 0}, "on_each_pair's_order": {"agree": 3, "disagree": 0}, "mean_difference": 0.07, "mean_absolute_difference_as_percent_of_the_mean_size": 0.5, "mean_absolute_difference_in_changes_between_members_as_percent_of_their_mean_size": 14.8}, "B2GP-PLYP-D3(BJ) against ωB97M-V": {"on_each_member's_sign": {"agree": 3, "disagree": 0}, "on_each_pair's_order": {"agree": 3, "disagree": 0}, "mean_difference": 0.01, "mean_absolute_difference_as_percent_of_the_mean_size": 0.1, "mean_absolute_difference_in_changes_between_members_as_percent_of_their_mean_size": 7.4}, "CCSD(T) against ωB97M-V": {"on_each_member's_sign": {"agree": 2, "disagree": 0}, "on_each_pair's_order": {"agree": 1, "disagree": 0}, "mean_difference": 0.07, "mean_absolute_difference_as_percent_of_the_mean_size": 0.5, "mean_absolute_difference_in_changes_between_members_as_percent_of_their_mean_size": 6.2}}}, {"quantity": "the threshold at 0 K of dissociative attachment, with the electron on what remains, in eV", "methods_and_checks": ["A threshold is the least energy that an electron has to bring for the parts at rest, with no barrier or resonance calculated, and a negative one means that the step gives out energy. Single points in PySCF, in a triple-zeta basis with diffuse functions (quadruple zeta for CCSD(T)), on ωB97X-D3(BJ) structures, with a shared spin–orbit shift and, unless the value is vertical, zero-point energy. A member may never have been made. Each ion has the lowest form that any start reached. Other isomers weren't searched for, and may lie lower. Thresholds of attachment aren't checked against measurements."], "members": [{"member": "e⁻ + HfCpF → HfCp⁻ + F", "note": "In ωB97M-V, HfCpF is a mixture of spins (⟨S²⟩ is 0.41, against 0.00 for a pure singlet), and no energy is corrected for that. In the reference determinant of CCSD(T), HfCp⁻ is a mixture of spins (⟨S²⟩ is 2.22, against 2.00 for a pure triplet), which makes CCSD(T) and B2GP-PLYP-D3(BJ) less sure.", "ωB97M-V": 6.7, "PBE0-D3(BJ)": 6.33, "r²SCAN-D4": 6.49, "B2GP-PLYP-D3(BJ)": 6.66, "CCSD(T)": 6.4}, {"member": "e⁻ + HfCpF2 → HfCpF⁻ + F", "ωB97M-V": 6.16, "PBE0-D3(BJ)": 6.12, "r²SCAN-D4": 6.38, "B2GP-PLYP-D3(BJ)": 6.17, "CCSD(T)": 6.06}, {"member": "e⁻ + HfCpF3 → HfCpF2⁻ + F", "ωB97M-V": 6.29, "PBE0-D3(BJ)": 6.14, "r²SCAN-D4": 6.32, "B2GP-PLYP-D3(BJ)": 6.19}], "agreement": {"margin": 0.05, "all methods": {"on_each_member's_sign": {"agree": 3, "disagree": 0}, "on_each_pair's_order": {"agree": 2, "disagree": 1}}, "PBE0-D3(BJ) against ωB97M-V": {"on_each_member's_sign": {"agree": 3, "disagree": 0}, "on_each_pair's_order": {"agree": 2, "disagree": 0, "too_close_to_tell": 1}, "mean_difference": -0.187, "mean_absolute_difference_as_percent_of_the_mean_size": 2.9, "mean_absolute_difference_in_changes_between_members_as_percent_of_their_mean_size": 61.1}, "r²SCAN-D4 against ωB97M-V": {"on_each_member's_sign": {"agree": 3, "disagree": 0}, "on_each_pair's_order": {"agree": 2, "disagree": 1}, "mean_difference": 0.0133, "mean_absolute_difference_as_percent_of_the_mean_size": 2.4, "mean_absolute_difference_in_changes_between_members_as_percent_of_their_mean_size": 79.6}, "B2GP-PLYP-D3(BJ) against ωB97M-V": {"on_each_member's_sign": {"agree": 3, "disagree": 0}, "on_each_pair's_order": {"agree": 2, "disagree": 0, "too_close_to_tell": 1}, "mean_difference": -0.0433, "mean_absolute_difference_as_percent_of_the_mean_size": 0.8, "mean_absolute_difference_in_changes_between_members_as_percent_of_their_mean_size": 20.4}, "CCSD(T) against ωB97M-V": {"on_each_member's_sign": {"agree": 2, "disagree": 0}, "on_each_pair's_order": {"agree": 1, "disagree": 0}, "mean_difference": -0.2, "mean_absolute_difference_as_percent_of_the_mean_size": 3.1, "mean_absolute_difference_in_changes_between_members_as_percent_of_their_mean_size": 37.0}}}]}